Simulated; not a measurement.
{"film": "amorphous In–Ga–Zn oxide (In:Ga:Zn = 4:2:3)", "defect": "none", "method": "Plane-wave PAW DFT in VASP 6.6.1, with the potentials In_d, Ga_d_GW, Zn, O and H, at 450 eV, in a periodic amorphous cell of about 72 metal atoms, made self-consistent at the one k-point (¼, ¼, ¼). Each run begins with a rough one in PBEsol, which in a charged cell gives a BRMIX warning, as it starts from neutral atoms. Every run is a single point at a structure that r²SCAN relaxed in our DFT code, in a cell that a learned potential had quenched. r²SCAN and LAK are meta-GGAs, and HSE06 is a screened hybrid. A quadrupole coupling, as NMR sees it, is C_Q = eQV_zz/h, where V_zz is the largest principal value in size of the electric field gradient at the nucleus, with the atoms at rest and no spin. η is that tensor's asymmetry, from 0 to 1, and near 1 the sign of C_Q means little. Q is 2.85783 for ²H, −25.58 for ¹⁷O, 772 for ¹¹⁵In, 107 for ⁷¹Ga and 122 for ⁶⁷Zn, in mb (Pyykkö, Mol. Phys. 116, 1328, 2018), the last good to 8%. The cores are frozen, so their polarisation is left out. Semicore r²SCAN frees the s and p shells under the metals' d shells, with their _sv_GW potentials at 520 eV. In, Ga and Zn count as bonded to O within 2.65, 2.35 and 2.5 Å, and to H within 2.45, 2.2 and 2.25, and H to O within 1.3.", "film's_making": "The film is modelled by 6 cubic, periodic and stoichiometric cells of 168 atoms, with no surface and no hydrogen of their own. A learned potential cooled each from a melt, at 10 K/ps from 1,900 to 700 K, at no pressure. 2 more of this film's cells were dropped for beginning to crystallise. r²SCAN relaxed the cells to zero pressure, though a cube keeps a shear stress of about 1 GPa, and aged them: it put a vacancy (neutral, and +2) or a proton at each O, or a hydride beside each metal atom, relaxed, undid that and relaxed again, and kept any form that was over 0.04 eV lower with no O–O or metal–metal bond. A wider search can still find lower ones. A sputtered or ALD film isn't made so, and its structure may differ.", "known_errors": "Against PySCF's r²SCAN with all electrons in 11 small molecules, the gradients at In, Ga and Zn were on average 10 to 12% too small with the usual potentials, and 2 to 4% with semicore ones, which free the next s and p shells. With either they were about 4% too small at O, and 3% too large at H. In four cells of amorphous InGaZnO₄, semicore potentials raised In's by 10%, Ga's by 9% and Zn's by 4%. No value here is corrected for that. In five defects' cells with the usual potentials, a cutoff of 600 eV or four k-points moved an element's in r²SCAN by under 1% on average. No larger cell was tried, and no second code has repeated a film.", "lab_check": "Against seven measured couplings of Zn, Ga and O in crystalline oxides and hydroxides, r²SCAN's median miss was 20%, which misses our bar of 15%, LAK's 20% and HSE06's 18%. r²SCAN's were 20 to 26% too small at three Ga, 43% at the one Zn, and up to 17% too large at three O. With semicore potentials, which we tried afterwards, its median miss was 18%. We found none at In or H, or in a film.", "series": "Quadrupole couplings: perfect cells of amorphous In–Ga–Zn oxide (In:Ga:Zn = 4:2:3)", "cell": {"name": "cell 3", "atoms": "In32 Ga16 Zn24 O96", "side_Å": 13.0, "film's_density_g/cm³": 6.04}, "¹¹⁵In": {"columns": "the atom (and its neighbours), its shortest and longest bonds in Å, C_Q in MHz in r²SCAN, LAK, HSE06 and semicore r²SCAN, and η in r²SCAN", "rows": ["0 (4 O) 2.03 2.12 335 330 355 369 0.35", "1 (6 O) 2.11 2.37 -160 -157 -172 -169 0.64", "2 (5 O) 2.05 2.22 207 205 216 239 0.68", "3 (6 O) 2.11 2.31 155 152 164 170 0.65", "4 (5 O) 2.06 2.28 321 318 336 346 0.83", "5 (5 O) 2.10 2.20 191 188 202 219 0.61", "6 (5 O) 2.05 2.24 232 230 246 251 0.71", "7 (5 O) 2.08 2.24 325 324 343 352 0.65", "8 (5 O) 2.07 2.17 -254 -250 -270 -281 0.56", "9 (5 O) 2.06 2.26 -207 -204 -220 -222 0.63", "10 (5 O) 2.09 2.18 227 226 239 254 0.86", "11 (4 O) 2.01 2.07 195 192 205 205 0.12", "12 (6 O) 2.09 2.47 -234 -230 -248 -258 0.72", "13 (6 O) 2.09 2.33 214 211 225 246 0.75", "14 (5 O) 2.02 2.25 209 206 220 237 0.78", "15 (6 O) 2.08 2.58 -119 -117 -126 -135 0.38", "16 (4 O) 1.99 2.12 -281 -278 -302 -305 0.66", "17 (6 O) 2.12 2.31 111 109 118 124 0.20", "18 (6 O) 2.08 2.39 -311 -310 -329 -334 0.49", "19 (6 O) 2.15 2.25 -85 -83 -90 102 0.98", "20 (5 O) 2.09 2.19 124 124 128 143 0.85", "21 (6 O) 2.13 2.53 -174 -172 -183 -200 0.21", "22 (5 O) 2.04 2.20 -200 -198 -213 -226 0.88", "23 (5 O) 2.08 2.29 -101 -100 -107 -115 0.87", "24 (5 O) 2.01 2.21 -155 -152 -163 -151 0.34", "25 (6 O) 2.11 2.34 -226 -226 -240 -255 0.66", "26 (6 O) 2.06 2.32 -298 -297 -313 -310 0.48", "27 (7 O) 2.15 2.40 -122 -121 -127 -130 0.58", "28 (6 O) 2.16 2.24 -111 -110 -116 -126 0.22", "29 (5 O) 2.02 2.33 193 193 201 211 0.40", "30 (6 O) 2.08 2.37 -178 -177 -189 -203 0.34", "31 (6 O) 2.09 2.42 95 95 101 109 0.89"], "mean_size_of_C_Q_MHz": {"all": {"r²SCAN": 198, "LAK": 196, "HSE06": 210, "semicore r²SCAN": 219}, "the 3 with 4 O": {"r²SCAN": 270, "LAK": 267, "HSE06": 287, "semicore r²SCAN": 293}, "the 14 with 5 O": {"r²SCAN": 210, "LAK": 208, "HSE06": 222, "semicore r²SCAN": 232}, "the 14 with 6 O": {"r²SCAN": 177, "LAK": 175, "HSE06": 187, "semicore r²SCAN": 196}}}, "⁷¹Ga": {"columns": "the atom (and its neighbours), its shortest and longest bonds in Å, C_Q in MHz in r²SCAN, LAK, HSE06 and semicore r²SCAN, and η in r²SCAN", "rows": ["32 (5 O) 1.86 2.13 14.2 14.3 14.9 16.1 0.83", "33 (4 O) 1.81 1.87 8.6 8.8 8.9 9.4 0.81", "34 (5 O) 1.86 2.14 -18.2 -18.3 -18.9 -20.0 0.52", "35 (4 O) 1.81 1.92 16.3 16.4 17.1 18.0 0.86", "36 (5 O) 1.89 2.03 13.4 13.4 13.9 15.3 0.54", "37 (4 O) 1.80 1.94 -22.9 -22.9 -23.8 -24.5 0.86", "38 (4 O) 1.80 1.85 -8.1 -8.2 -8.5 -8.8 0.77", "39 (4 O) 1.80 1.88 -15.4 15.5 -16.3 -16.9 1.00", "40 (4 O) 1.83 1.90 8.4 8.5 -8.8 9.6 1.00", "41 (4 O) 1.82 1.88 14.3 14.4 15.0 15.6 0.20", "42 (4 O) 1.82 1.89 17.3 17.4 18.0 18.5 0.65", "43 (4 O) 1.84 1.88 17.8 17.7 18.4 19.7 0.26", "44 (4 O) 1.83 1.88 -12.2 -12.2 -12.6 -13.6 0.51", "45 (5 O) 1.83 2.06 -18.4 -18.6 -19.2 -20.1 0.55", "46 (4 O) 1.83 1.90 16.9 16.8 17.7 18.6 0.92", "47 (4 O) 1.84 1.90 -21.2 -21.1 -22.2 -23.4 0.14"], "mean_size_of_C_Q_MHz": {"all": {"r²SCAN": 15.2, "LAK": 15.3, "HSE06": 15.9, "semicore r²SCAN": 16.8}, "the 12 with 4 O": {"r²SCAN": 15.0, "LAK": 15.0, "HSE06": 15.6, "semicore r²SCAN": 16.4}, "the 4 with 5 O": {"r²SCAN": 16.0, "LAK": 16.2, "HSE06": 16.7, "semicore r²SCAN": 17.9}}}, "⁶⁷Zn": {"columns": "the atom (and its neighbours), its shortest and longest bonds in Å, C_Q in MHz in r²SCAN, LAK, HSE06 and semicore r²SCAN, and η in r²SCAN", "rows": ["48 (4 O) 1.89 2.03 15.6 15.7 16.0 15.4 0.55", "49 (4 O) 1.89 2.12 -26.8 -27.0 -28.0 -27.3 0.78", "50 (4 O) 1.89 2.07 -21.7 -21.9 -22.6 -22.8 0.85", "51 (4 O) 1.87 2.03 -17.3 -17.4 -17.9 -18.0 0.71", "52 (3 O) 1.87 1.95 53.1 54.0 53.7 56.1 0.35", "53 (4 O) 1.91 2.00 13.1 13.5 13.3 13.3 0.94", "54 (4 O) 1.93 2.00 -11.0 -11.3 -11.5 -10.2 0.72", "55 (5 O) 2.01 2.33 35.7 36.7 35.8 37.2 0.15", "56 (4 O) 1.89 2.05 -19.6 -19.7 -20.0 -19.9 0.40", "57 (4 O) 1.91 2.10 -25.1 -25.3 -26.3 -26.5 0.57", "58 (5 O) 2.00 2.17 13.5 13.8 13.5 14.3 0.23", "59 (4 O) 1.93 2.00 12.9 13.2 13.3 13.2 0.63", "60 (4 O) 1.92 2.06 19.2 19.6 19.6 19.8 0.61", "61 (4 O) 1.93 2.02 33.9 34.6 34.2 35.7 0.30", "62 (5 O) 1.95 2.45 16.3 16.7 16.8 16.0 0.74", "63 (4 O) 1.91 2.06 -17.5 -17.7 -18.3 -17.9 0.57", "64 (4 O) 1.86 2.13 26.1 26.7 26.9 26.7 0.63", "65 (4 O) 1.90 2.09 20.0 20.3 20.2 20.1 0.61", "66 (4 O) 1.89 2.11 -25.1 -25.3 -26.2 -26.1 0.98", "67 (4 O) 1.89 2.10 -25.4 -25.7 -26.8 -26.6 0.73", "68 (4 O) 1.91 2.00 18.1 18.5 18.3 18.8 0.06", "69 (4 O) 1.94 2.06 27.7 28.3 27.8 29.3 0.43", "70 (4 O) 1.89 2.13 31.5 32.2 32.0 32.1 0.68", "71 (3 O) 1.89 1.98 48.0 48.8 48.5 50.7 0.35"], "mean_size_of_C_Q_MHz": {"all": {"r²SCAN": 23.9, "LAK": 24.3, "HSE06": 24.5, "semicore r²SCAN": 24.7}, "the 19 with 4 O": {"r²SCAN": 21.4, "LAK": 21.8, "HSE06": 22.1, "semicore r²SCAN": 22.1}, "the 3 with 5 O": {"r²SCAN": 21.8, "LAK": 22.4, "HSE06": 22.0, "semicore r²SCAN": 22.5}}}, "¹⁷O": {"columns": "the atom (and its neighbours), its shortest and longest bonds in Å, C_Q in MHz in r²SCAN, LAK, HSE06 and semicore r²SCAN, and η in r²SCAN", "rows": ["72 (GaZn2) 1.80 2.03 4.73 4.48 4.86 4.73 0.26", "73 (InZn3) 1.89 2.13 -2.58 -2.49 -2.65 -2.57 0.58", "74 (In2GaZn) 1.86 2.33 -2.45 -2.43 -2.51 -2.45 0.39", "75 (In4) 2.13 2.39 3.20 2.98 3.36 3.17 0.41", "76 (In2Zn) 1.90 2.19 3.96 3.63 4.18 3.95 0.13", "77 (In2GaZn) 1.83 2.35 -2.33 -2.14 -2.46 -2.33 0.28", "78 (InGaZn2) 1.90 2.27 1.75 1.74 1.75 1.75 0.47", "79 (Ga2Zn) 1.84 1.99 5.31 4.89 5.52 5.32 0.72", "80 (In2GaZn) 1.88 2.31 2.54 2.46 2.57 2.53 0.27", "81 (In2Ga) 1.80 2.24 4.92 4.51 5.19 4.92 0.41", "82 (InGaZn) 1.88 2.11 4.07 3.77 4.30 4.07 0.96", "83 (In2Zn2) 1.98 2.25 -2.08 1.91 -2.29 -2.08 0.99", "84 (InGaZn) 1.81 2.09 4.99 4.57 5.25 5.00 0.95", "85 (In3) 2.08 2.16 3.70 -3.29 4.03 3.71 0.96", "86 (In2GaZn) 1.90 2.37 2.18 1.96 2.30 2.18 0.68", "87 (In2GaZn) 1.87 2.22 2.88 2.75 3.01 2.88 0.77", "88 (InZn2) 1.87 2.03 5.43 5.05 5.64 5.42 0.90", "89 (InGaZn) 1.84 2.13 4.41 4.08 4.61 4.41 0.41", "90 (InZn2) 1.89 2.13 5.48 5.19 5.66 5.47 0.40", "91 (InGa2) 1.83 2.26 5.59 5.21 5.83 5.61 0.51", "92 (In3Zn) 1.92 2.24 2.74 2.62 2.79 2.72 0.62", "93 (InGaZn) 1.85 2.19 5.64 5.23 5.89 5.65 0.20", "94 (In2Ga) 1.88 2.22 2.80 2.69 2.96 2.80 0.80", "95 (In2Ga) 1.86 2.10 6.33 5.87 6.60 6.32 0.12", "96 (In3Zn) 2.10 2.17 2.73 2.54 2.94 2.73 0.27", "97 (InGaZn) 1.83 2.21 2.39 2.24 2.51 2.39 0.47", "98 (InGaZn) 1.83 2.21 5.78 5.45 6.00 5.78 0.32", "99 (In3) 2.05 2.12 4.54 4.11 4.87 4.53 0.16", "100 (In2Zn2) 2.05 2.10 2.97 2.83 3.06 2.96 0.87", "101 (In2Zn2) 2.02 2.26 -1.41 -1.25 -1.52 -1.41 0.10", "102 (In2GaZn) 1.88 2.37 -2.10 -1.97 -2.21 -2.09 0.68", "103 (InGaZn) 1.86 2.16 4.68 4.31 4.93 4.68 0.16", "104 (InGaZn) 1.85 2.14 4.53 4.14 4.77 4.53 0.20", "105 (In4) 2.18 2.31 -2.30 -2.15 -2.40 -2.30 0.59", "106 (InGaZn) 1.83 2.12 4.51 4.16 4.74 4.50 0.40", "107 (InGa2) 1.82 2.20 5.08 4.71 5.32 5.09 0.16", "108 (In2Zn2) 2.06 2.20 2.25 2.20 2.33 2.24 0.80", "109 (In2Zn) 1.89 2.05 -5.30 -4.97 -5.61 -5.26 0.84", "110 (InGa2Zn) 1.86 2.42 -1.51 -1.46 -1.57 -1.52 0.86", "111 (In2Zn) 1.89 2.07 5.29 4.89 5.53 5.29 0.05", "112 (Ga3) 1.86 1.94 4.38 4.09 4.60 4.40 0.28", "113 (InGaZn) 1.83 2.16 2.85 2.61 3.01 2.85 0.84", "114 (InGaZn) 1.82 2.07 4.26 3.90 4.47 4.25 0.78", "115 (GaZn2) 1.89 1.97 3.19 2.91 3.37 3.20 0.92", "116 (In3) 2.03 2.11 4.68 4.19 4.97 4.67 0.21", "117 (Zn4) 1.91 1.97 2.01 1.88 2.06 1.98 0.99", "118 (In2Zn) 1.89 2.05 5.65 5.13 5.90 5.63 0.79", "119 (In3Zn) 1.95 2.28 -2.16 -2.10 -2.23 -2.15 0.68", "120 (In2Ga2) 1.98 2.40 -2.53 -2.34 -2.69 -2.52 0.47", "121 (In2GaZn) 1.83 2.33 -3.78 -3.60 -3.94 -3.78 0.22", "122 (InGaZn2) 1.88 2.34 -1.30 -1.22 -1.36 -1.30 0.80", "123 (In2Zn2) 1.94 2.22 -1.60 -1.49 -1.67 -1.59 0.65", "124 (In3) 2.07 2.14 3.39 3.00 3.65 3.38 0.82", "125 (InGaZn2) 1.90 2.14 1.45 1.39 1.55 1.45 0.23", "126 (In3) 2.08 2.09 4.18 3.68 4.57 4.18 0.37", "127 (In3Ga) 1.92 2.27 -2.00 -1.88 -2.06 -1.99 0.79", "128 (In4) 2.09 2.39 2.03 1.84 2.14 2.01 0.41", "129 (In4) 2.20 2.40 -2.49 -2.36 -2.64 -2.49 0.56", "130 (In2Zn) 1.91 2.06 4.84 4.46 5.08 4.82 0.56", "131 (In2GaZn) 1.89 2.32 -2.23 -2.11 -2.32 -2.22 0.91", "132 (InZn2) 1.86 2.06 -3.50 -3.21 -3.72 -3.50 0.97", "133 (InZn3) 1.89 2.18 2.40 2.29 2.45 2.38 0.69", "134 (In2Zn2) 1.95 2.18 -2.54 2.36 -2.79 -2.53 0.98", "135 (In3Zn) 1.95 2.34 2.77 2.64 2.86 2.75 0.05", "136 (In2Ga) 1.81 2.17 4.97 4.52 5.24 4.98 0.74", "137 (In3) 2.09 2.15 5.40 5.02 5.69 5.39 0.54", "138 (InGa3) 1.90 2.36 -2.39 -2.28 -2.46 -2.39 0.50", "139 (InGa2) 1.86 2.18 4.91 4.53 5.18 4.92 0.46", "140 (In2GaZn) 1.94 2.20 -3.30 -3.23 -3.28 -3.29 0.19", "141 (In2Zn2) 2.05 2.14 1.52 1.49 1.55 1.52 0.78", "142 (InGa2) 1.84 2.20 4.97 4.67 5.17 4.98 0.87", "143 (In3Ga) 1.83 2.58 3.19 2.84 3.41 3.19 0.79", "144 (In3Zn) 2.10 2.25 2.71 2.44 2.94 2.70 0.52", "145 (In3) 2.09 2.15 5.49 5.02 5.81 5.49 0.23", "146 (In3Ga) 2.12 2.29 2.18 2.07 2.27 2.17 0.41", "147 (InGaZn) 1.83 2.18 3.46 3.20 3.60 3.46 0.29", "148 (In2Zn2) 2.09 2.16 1.85 -1.76 1.97 1.85 1.00", "149 (In3Zn) 1.94 2.28 -1.31 -1.25 -1.39 -1.31 0.75", "150 (In3Ga) 1.92 2.24 1.68 1.64 1.69 1.68 0.31", "151 (In3Zn) 2.00 2.26 -3.06 -2.92 -3.12 -3.02 0.51", "152 (In3Ga) 1.87 2.22 -2.11 -2.13 -2.07 -2.11 0.66", "153 (GaZn2) 1.82 1.92 -4.66 -4.42 -4.82 -4.65 0.94", "154 (InGaZn) 1.84 2.16 5.09 4.92 5.19 5.09 0.69", "155 (In2Zn) 1.87 2.14 5.54 5.08 5.82 5.54 0.31", "156 (Ga2Zn) 1.80 1.98 5.41 5.02 5.59 5.42 0.68", "157 (In2Zn) 1.95 2.06 5.25 4.80 5.50 5.23 0.58", "158 (InGa2Zn) 1.91 2.31 2.10 2.01 2.23 2.12 0.91", "159 (In2GaZn) 1.90 2.53 3.21 3.02 3.31 3.19 0.75", "160 (InGaZn2) 1.85 2.33 2.09 1.90 2.14 2.09 0.37", "161 (In2Zn) 1.95 2.12 6.06 5.66 6.34 6.05 0.33", "162 (In2Ga2) 1.87 2.47 -2.70 -2.53 -2.81 -2.71 0.82", "163 (GaZn3) 1.89 2.09 -3.27 -3.14 -3.40 -3.28 0.36", "164 (In3Zn) 2.07 2.45 4.30 4.06 4.50 4.27 0.02", "165 (InGa2Zn) 1.88 2.18 2.92 2.79 3.05 2.93 0.20", "166 (In2Zn2) 2.02 2.21 1.58 1.45 1.75 1.58 0.62", "167 (InZn2) 1.92 2.09 4.83 4.57 5.02 4.83 0.58"], "mean_size_of_C_Q_MHz": {"all": {"r²SCAN": 3.49, "LAK": 3.25, "HSE06": 3.66, "semicore r²SCAN": 3.49}, "the 46 with 3 metals": {"r²SCAN": 4.7, "LAK": 4.35, "HSE06": 4.94, "semicore r²SCAN": 4.7}, "the 50 with 4 metals": {"r²SCAN": 2.37, "LAK": 2.25, "HSE06": 2.48, "semicore r²SCAN": 2.37}}}, "run_times": ["r²SCAN ground state, with core levels and field gradients, in VASP (168 atoms): 706 s on 16 vCPUs (AMD EPYC).", "LAK ground state, with core levels and field gradients, in VASP (168 atoms): 502 s on 16 vCPUs (Intel Xeon).", "HSE06 ground state, with core levels and field gradients, in VASP (168 atoms): 2,973 s on 16 vCPUs (Intel Xeon).", "semicore r²SCAN ground state, with core levels and field gradients, in VASP (168 atoms): 2,688 s on 16 vCPUs (AMD EPYC)."]}